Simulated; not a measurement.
{"formula": "Mn2Pd6Au", "space_group": "Fmmm", "property": "plasma frequency and Fermi velocity", "method": {"name": "r²SCAN", "program": "The DFT code and BoltzTraP2 26.3.1", "known_error": "In our tests on 28 metals, its plasma frequencies missed the measured ones by 13% in the median and were mostly too high, most of all in the magnets Fe and FeSn, at 1.7 and 2.6 times the measured."}, "notes": ["BoltzTraP2 interpolated the bands from 612 irreducible k-points. The sums over the Fermi surface are at 300 K, without spin–orbit coupling. The plasma frequency is Drude's, unscreened. All electrons are taken to have one mean free path λ, which isn't calculated. Correlations that make electrons heavier are left out.", "These are the figures of the magnetic order that is given, and can change much with that order.", "The remaining notes are on the crystal's structure and ground state.", "r²SCAN can give a metal moments that are too large, or that the real one lacks, and can choose the wrong order."], "values": {"plasma_frequency_eV": 5.47, "rms_fermi_velocity_1e5_m_per_s": 5.78, "resistivity_times_mean_free_path_1e-16_ohm_m2": 11.0, "lowest_plasma_frequency_eV": 5.26, "highest_plasma_frequency_eV": 5.65, "resistivity_times_mean_free_path_along_best_axis_1e-16_ohm_m2": 10.1, "resistivity_times_mean_free_path_along_worst_axis_1e-16_ohm_m2": 11.7}, "structure": {"cell": {"a": 4.012, "b": 11.347, "c": 11.969}, "sites": [["Mn", "8i", 0, 0, 0.3363], ["Pd", "8h", 0, 0.3328, 0], ["Pd", "16m", 0, 0.1622, 0.1702], ["Au", "4a", 0, 0, 0]], "relaxed_in": "r²SCAN", "starting_structure": "a calculated one from the Alexandria database"}, "ground_state": {"method": "r²SCAN", "program": "dft", "energy_above_hull_meV_per_atom": 14, "magnetic_order": "antiferromagnetic"}, "notes_on_the_results": {"notes": ["The plasma frequency is 5.65 eV along c, 5.50 along b and 5.26 along a, with a root mean square of 5.47. On their own k-mesh, these sums have 0.52 states per eV and atom at the Fermi level.", "The resistivity times λ is 10.1 × 10⁻¹⁶ Ω m² along c, 11.2 along a and 11.7 along b, with a harmonic mean of 11.0."]}, "run_times": {"this_property": ["r²SCAN single point with band energies, 6 runs (9 atoms, 648 k-points, spin-polarised): from 38 s (bands at 121 k-points) to 92 s (bands at 306 k-points) on 16 vCPUs, summing to 5.2 min.", "BoltzTraP2, band interpolation and Boltzmann transport, 3 runs (9 atoms, 12 bands): from 17 s (121 irreducible k-points) to 18 s (612 irreducible k-points) on 4 vCPUs (AMD EPYC), summing to 53 s.", "Together these used 87 vCPU-minutes."]}}